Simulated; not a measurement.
{"formula": "Sr3As4", "space_group": "Fdd2", "property": "dielectric response", "method": {"name": "r²SCAN perturbation theory for the field, and r²SCAN+rVV10 finite displacements for the vibrations, at 0 K", "program": "dft", "known_error": "In our tests against measurements, in r²SCAN, electronic permittivities of main-group and closed-shell compounds were typically 4% too high (65 crystals), and static ones under 20 were 4% off (85, mostly measured at room temperature)."}, "notes": ["In our tests on crystals that have gaps under 1.5 eV and no Pb or Bi, the electronic permittivity was up to 40% off.", "The indices and the reflectance, at normal incidence, hold well below the gap and above the vibrations, and the polarisability is by Clausius and Mossotti's relation. A single permittivity is a mean over directions, and the single index and the reflectance follow from the mean electronic permittivity. The principal indices are listed lowest first, and the birefringence is their spread.", "Tensors have x along a and y in the plane of a and b, and a Born tensor is that of the atom at its site's listed position, with a row for each direction of the field. An element's sites are numbered in the structure's order.", "The listed frequencies are harmonic, at Γ and transverse, with each degenerate set given once. Stability away from Γ wasn't calculated.", "The static permittivity is for a cell that keeps its shape, so it leaves out any part from a piezoelectric strain."], "caution": "Some of these results are doubtful; see the notes after them.", "structure": {"cell": {"a": 14.845, "b": 17.854, "c": 5.975}, "sites": [["Sr", "8a", 0, 0, 0], ["Sr", "16b", 0.002, 0.1672, 0.4745], ["As", "16b", 0.0859, 0.3299, 0.4811], ["As", "16b", 0.0859, 0.4978, 0.001]], "relaxed_in": "r²SCAN+rVV10", "starting_structure": "a measured one from the Crystallography Open Database"}, "values": {"static_permittivity": 15.6, "electronic_permittivity": 9.7, "ionic_permittivity": 5.89, "refractive_index": 3.11, "principal_refractive_indices": [2.903, 2.997, 3.42], "birefringence": 0.517, "reflectance_below_the_gap": 0.264, "electronic_polarisability_Å3_per_formula_unit": 35.1, "static_permittivity_tensor": [[18.7, 0, 0], [0, 14.7, 0], [0, 0, 13.4]], "electronic_permittivity_tensor": [[11.7, 0, 0], [0, 8.98, 0], [0, 0, 8.43]], "born_charges_e": [{"site": "Sr1", "mean": 2.14, "tensor": [[1.47, -1.14, 0], [-0.37, 2.29, 0], [0, 0, 2.67]]}, {"site": "Sr2", "mean": 2.38, "tensor": [[2.58, 0.17, 0.41], [-0.36, 2.43, 0.27], [0.24, 0.37, 2.13]]}, {"site": "As1", "mean": -2.56, "tensor": [[-2.75, 0.55, -0.95], [0.36, -2.61, 0.54], [-0.26, 0.12, -2.32]]}, {"site": "As2", "mean": -0.89, "tensor": [[-0.56, 0.67, -0.7], [0.21, -0.97, -0.69], [-0.58, -0.51, -1.14]]}], "infrared_active_frequencies_cm-1": [67, 73, 81, 84, 84, 89, 90, 99, 99, 100, 105, 109, 114, 124, 126, 129, 131, 133, 143, 148, 149, 155, 156, 159, 159, 188, 228, 234, 234], "permittivity_that_each_adds": [0.05, 0.06, 0.27, 0.41, 0.19, 0.0, 0.0, 0.3, 0.01, 0.0, 0.26, 0.23, 0.14, 0.06, 0.67, 0.0, 0.22, 0.78, 0.04, 0.01, 0.79, 0.41, 0.01, 0.44, 0.28, 0.01, 0.08, 0.03, 0.12], "other_optical_frequencies_cm-1": [60, 82, 98, 121, 131, 140, 146, 167, 183, 231], "highest_polar_longitudinal_frequency_cm-1": 239}, "ground_state": {"method": "r²SCAN+rVV10", "program": "dft", "energy_above_hull_meV_per_atom": 0, "magnetic_order": "none"}, "notes_on_the_results": {"notes": ["The least direct gap is only 1.07 eV in r²SCAN, whose gaps are usually too narrow, so the electronic permittivity and the figures that follow from it may be too large. In our tests r²SCAN's ε∞ was 7% above measurement in GaAs, but 29% in Cu₂O, whose band edge has d states.", "Of the 5.89 that the ions add to the mean permittivity, 0.79 comes from the vibration at 149 cm⁻¹ (kinetic energy 52% As and 48% Sr), 0.78 from that at 133 cm⁻¹ (58% Sr and 42% As) and 0.67 from that at 126 cm⁻¹ (62% As and 38% Sr). The lowest vibration that adds 0.1 or more is at 81 cm⁻¹ (69% Sr and 31% As), and adds 0.27. The polar vibrations' mean frequency, weighted by what each adds and taken over inverse squares, is 118 cm⁻¹.", "The lowest optical vibration's kinetic energy is 58% As and 42% Sr, and the highest one's 96% As.", "The remaining notes are on the crystal's structure and ground state.", "At its size, the gap in r²SCAN+rVV10 is typically 20 to 40% too narrow, by our tests, and can be under half the real one."]}, "run_times": {"this_property": ["r²SCAN+rVV10 finite-difference Γ-point phonons with their ground state (14 atoms, 81 k-points): 3.5 min on 16 vCPUs (AMD EPYC).", "r²SCAN DFPT permittivity and Born charges with their ground state (14 atoms, 81 k-points, further k-points of its own for the field's response): 1.8 min on 16 vCPUs (AMD EPYC).", "Together these used 85 vCPU-minutes."]}}